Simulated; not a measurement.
{"formula": "FePt4ZnGa2", "space_group": "P4/mmm", "property": "orbital make-up of the electronic states", "method": {"name": "r²SCAN, with Löwdin's projections of the states", "program": "our DFT code", "known_error": "In our tests on 61 crystals, our DFT code and VASP agreed within 0.05 eV on a centre and 1 point on a share nine times in ten, but another choice of orbitals often changes a share by 10 to 60% of itself, and typically moves a centre by 0.1 eV, or by 0.3 for an early metal's d and 0.7 for a metal's p."}, "notes": ["Our DFT code projects the states on free atoms' orbitals, made orthogonal by Löwdin's method, and our own script averages over energy, so counts and shares are approximate.", "A shell's centre is the mean energy of the middle 80% of its filled states, over all its element's atoms, and its marks are the means around their 10% and 90% points. Its count includes its share of the bonds, so a formally empty shell has one too.", "In our tests against measurement (in arXiv:1505.05245 and arXiv:2007.11150), r²SCAN put the d states of Zn and Cd 1.6 to 3.2 eV too high.", "Energies are from the Fermi level, and states are counted down to −12 eV, or −17 for Zn 3d, Ga 4s and Ga 4p. A shell may have gaps between its marks, so its centre is a mean and needn't be a level. Weight in a distant band can pull a mark far out, and the centre too.", "Densities of states are of both spins, and are converged to about 5%, except beside narrow peaks and in dips. Those at the Fermi level are averaged over about 0.1 eV, so beside a steep edge they take in its tail.", "The rest of the states lies in shells that aren't named, such as most elements' outer s, or in no orbital, as between the atoms. Most metals' empty p shells aren't projected on, so their neighbours' counts and shares take in part of that weight.", "These states are calculated without spin–orbit coupling, which would split Pt 5d.", "The remaining notes are on the crystal's structure and ground state.", "r²SCAN puts the magnetic metals Cr, Fe and Co too low in energy beside many of their compounds, so one that has been made can seem unstable, most of all where that element is among its competing phases.", "r²SCAN can give a metal moments that are too large, or that the real one lacks, and can choose the wrong order."], "structure": {"cell": {"a": 4.544, "c": 5.597}, "sites": [["Fe", "1a", 0, 0, 0], ["Pt", "4i", 0, 0.5, 0.2476], ["Zn", "1d", 0.5, 0.5, 0.5], ["Ga", "1b", 0, 0, 0.5], ["Ga", "1c", 0.5, 0.5, 0]], "relaxed_in": "r²SCAN", "starting_structure": "a calculated one from the Open Quantum Materials Database"}, "values": {"filled_shells": {"Fe 3d": {"electrons_per_atom": 6.5, "centre_eV": -3.74, "lower_mark_eV": -5.8, "upper_mark_eV": -1.0}, "Pt 5d": {"electrons_per_atom": 9.1, "centre_eV": -3.87, "lower_mark_eV": -6.3, "upper_mark_eV": -1.8}, "Zn 3d": {"electrons_per_atom": 10.0, "centre_eV": -7.83, "lower_mark_eV": -8.1, "upper_mark_eV": -6.7}, "Ga 4s": {"electrons_per_atom": 1.2, "centre_eV": -7.95, "lower_mark_eV": -10.3, "upper_mark_eV": -2.4}, "Ga 4p": {"electrons_per_atom": 2.5, "centre_eV": -4.8, "lower_mark_eV": -8.1, "upper_mark_eV": -1.0}}, "states_at_the_fermi_level_per_eV_per_atom": 0.27, "mean_states_per_eV_per_atom_in_ranges_from_the_fermi_level": {"−1.5 to 0 eV": 0.41, "−0.3 to 0 eV": 0.32, "0 to 0.3 eV": 0.27, "0 to 1.5 eV": 0.52}, "shares_at_the_fermi_level_percent": {"Pt 5d": 35, "Ga 4p": 22, "Fe 3d": 21, "Ga 4s": 4, "the rest": 17}, "states_at_the_fermi_level_per_eV_per_atom_of_its_element": {"Fe 3d": 0.46, "Pt 5d": 0.19, "Zn 3d": 0.007, "Ga 4s": 0.047, "Ga 4p": 0.24}}, "ground_state": {"method": "r²SCAN", "program": "our DFT code", "energy_above_hull_meV_per_atom": 69, "magnetic_order": "antiferromagnetic"}, "notes_on_the_results": {"notes": ["Within 1.5 eV of the Fermi level the density of states, per eV and atom and averaged over about 0.1 eV, is highest (0.73) at +1.25 eV. Within 1.5 eV of the Fermi level it is lowest (0.27) at +0.15 eV."]}, "run_times": {"this_property": ["Our DFT code, r²SCAN single point with density of states (16 atoms, 256 k-points, 1,350-point k-mesh for the density of states, spin-polarised): 50 s on 16 vCPUs (AMD EPYC)."]}}